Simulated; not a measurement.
{"formula": "PbZrS3", "space_group": "Pnma", "property": "effective masses", "method": {"name": "r²SCAN without spin–orbit coupling or phonons, as the bare bands' conductivity masses, averaged over each edge's carriers at 300 K", "program": "The DFT code and BoltzTraP2 26.3.1", "known_error": "In our tests against HSE06 with spin–orbit coupling, r²SCAN's mean masses were 8% off for the electrons of 12 semiconductors and 13% off for the holes of nine, which were mostly too light."}, "notes": ["A carrier's mass is the harmonic mean over directions.", "The distance to the next band is the least at one k-point, among the states within 0.1 eV of the edge.", "Spin–orbit coupling on its heavy atoms can change the masses markedly.", "Coordinates of k are in the reciprocal axes of the conventional cell."], "caution": "The crystal's structure or ground state is in some doubt; see the notes after the results.", "values": {"electron_mass_mₑ": 0.91, "electron_masses_by_direction_mₑ": {"along b": 0.34, "along a": 4.9, "along c": 5.5}, "electron_density_of_states_mass_mₑ": 2.0, "effective_density_of_conduction_states_at_300_K_per_cm3": 7.2e+19, "conduction_bottom_at": "near k = (0.13, 0, 0)", "distance_to_the_next_conduction_band_eV": 0.0, "hole_mass_mₑ": 1.2, "hole_masses_by_direction_mₑ": {"along b": 0.89, "along a": 1.0, "along c": 3.0}, "hole_density_of_states_mass_mₑ": 1.9, "effective_density_of_valence_states_at_300_K_per_cm3": 6.3e+19, "valence_top_at": "near k = (0.13, 0, 0)", "distance_to_the_next_valence_band_eV": 0.0}, "structure": {"cell": {"a": 9.239, "b": 3.801, "c": 14.027}, "sites": [["Pb", "4c", 0.026, 0.25, 0.1734], ["Zr", "4c", 0.1659, 0.25, 0.5482], ["S", "4c", 0.0084, 0.25, 0.3952], ["S", "4c", 0.1708, 0.25, 0.9897], ["S", "4c", 0.2717, 0.25, 0.714]], "relaxed_in": "r²SCAN", "starting_structure": "a measured one from the Crystallography Open Database"}, "ground_state": {"method": "r²SCAN", "program": "dft", "energy_above_hull_meV_per_atom": 0, "magnetic_order": "none"}, "notes_on_the_results": {"notes": ["The remaining notes are on the crystal's structure and ground state.", "Spin–orbit coupling narrows the gap in r²SCAN little, if at all. In our tests on such compounds of Pb, Bi or Po, that gap was typically 20 to 30% narrower than HSE06's, which may itself be too wide."]}, "run_times": {"this_property": ["r²SCAN single point with band energies, 6 runs (20 atoms, 20 k-points): from 11 s (bands at 40 k-points) to 40 s (bands at 320 k-points) on 16 vCPUs (AMD EPYC), summing to 2.6 min.", "r²SCAN single point with band energies (20 atoms, 20 k-points, bands at 1 k-point): 11 s on 4 vCPUs (AMD EPYC).", "BoltzTraP2, band interpolation and Boltzmann transport (20 atoms, 12 bands, 442 irreducible k-points): 18 s on 4 vCPUs (AMD EPYC).", "Together these used 43 vCPU-minutes."]}}